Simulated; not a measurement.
{"property": "binding energies and charge levels of a defect pair", "host": "silicon", "formula": "Si", "space_group": "Fd-3m", "defect": "Ge on a site of Si next to In on a site of Si", "symbol": "Ge_Si–In_Si", "method": "The defects' values and the gaps are calculated by DFT, and not measured. The main ones are the hybrid HSE06's, with r²SCAN's beside them where those were obtained. The program is the DFT code, a plane-wave PAW code, at 420 eV, with one mean-value k-point in each supercell. In every functional the cell is held at r²SCAN's lattice, and the host's sites and the distances between them are r²SCAN's. At each charge r²SCAN relaxed many starts in the small cell (sites, bonds made or broken, spins and random moves), and the best of those in the main cell. HSE06 then relaxed the best few at the charges that might be stable, with further starts where a carrier might settle on one atom. In the main cell the lowest states' energies add r²SCAN's change from that k-point to a 2×2×2 mesh. Charged cells have Kumagai and Oba's correction (Phys. Rev. B 89, 195205), by our own code, with the static permittivity. Band edges are the perfect crystal's in the same functional, a hybrid's from a coarse mesh plus r²SCAN's change to a fine one, and they aren't shifted to the measured gap. As a check of the size, r²SCAN's lowest structures were relaxed again in the large cell. There is no spin–orbit coupling, dispersion term or vibrational energy. Each run's spin is collinear and fixed. Open shells with no net spin were tried only on dangling bonds in a covalent crystal, or where some moments had turned over by themselves. Holes on separate anions were mostly tried only with parallel spins, so their net spin is undecided.", "known_error": "Against 60 measured levels of pairs, most of them in Si and none a deep one in an oxide, this method's HSE06 missed by 0.09 eV on average and by at most 0.42, so close levels or spins may be in the wrong order, and 14 of the 60 came out metastable or at or beyond a band's edge. Against 18 measured binding energies HSE06 missed by 0.21 eV on average and by at most 0.74, nearly always binding too strongly. Other functionals' values weren't checked against measurements. Levels in wide-gap oxides and nitrides are probably less sure, since they move with the share of exact exchange. The large cell moved about 95% of r²SCAN's levels and bindings by 0.09 eV or less, though it tends to move a layered host's further. Searching 61 defects again, with three times the random moves, found a lower state in HSE06 for 5 of them, by 0.2 to 0.5 eV, and at 7 of 183 stable charges.", "definitions": "The two parts are nearest neighbours of their kinds of site, and an interstitial lies beside its partner or on an atom beside it. A binding energy is the separate parts' energy less the pair's, so it's positive where they attract. At a fixed charge the parts share it in the cheapest way that their counted states allow, which may leave a hole (h⁺) or an electron (e⁻) to the crystal. At a given Fermi level each has its own stable charge, and electrons come and go at that level. A neutral defect is the lowest of its neutral state and its charged ones with their carriers given to the crystal, at the band's edge or self-trapped. Each charge has the lowest sites, shape and spin that were found for it, so a level may join states on unlike sites. Levels are thermodynamic. Stable charges, structures and unlabelled values are HSE06's. A level at or just beyond an edge is of a localised state, and may lie inside the real gap, above all where HSE06's is too narrow. Another functional's values are for the same charges, from its own valence band, and may lie outside its own gap. They're left out where no such state was obtained in it, or its lowest isn't counted. A state isn't counted if a carrier has over 30% of its weight spread on the far half of the atoms, so shallow, hydrogen-like levels are missing, and such a donor or acceptor shows as charged across the gap. Nor is one in which the host breaks down at an extreme charge, by joining its anions with more holes than the parts bring or by further atoms leaving their sites, though most that have a milder charge's shape do count, as do most pairs with v_O at +2. Such states weren't searched in full. A state's energy is its cell's less the perfect cell's, with its electrons exchanged at the valence band's top and no reservoir for its atoms. Its nearest atoms are in Å from its middle. An atom's moment is the spin in its share of the cell, which can be a neighbour's dangling bond's. A small v is a vacancy.", "notes_with_values_in_HSE06_unless_they_name_another_method": ["Some of these results are doubtful; see the notes after them."], "band_gap_eV": {"HSE06": 1.14, "r2SCAN": 0.77}, "binding_energies": {"at_fixed_charge": [{"reaction": "Ge_Si(0) + In_Si(0) → Ge_Si–In_Si(0)", "binding_eV": {"HSE06": 0.11}}, {"reaction": "Ge_Si(0) + In_Si(-1) → Ge_Si–In_Si(-1)", "binding_eV": {"HSE06": 0.03, "r2SCAN": 0.03, "r2SCAN_in_the_large_cell": 0.03}}], "by_fermi_level_in_HSE06": [{"fermi_level": "the valence band's top", "reaction": "Ge_Si(0) + In_Si(0) → Ge_Si–In_Si(0)", "binding_eV": {"HSE06": 0.11}}, {"fermi_level": "mid-gap", "reaction": "Ge_Si(0) + In_Si(-1) → Ge_Si–In_Si(-1)", "binding_eV": {"HSE06": 0.03}}, {"fermi_level": "the conduction band's bottom", "reaction": "Ge_Si(0) + In_Si(-1) → Ge_Si–In_Si(-1)", "binding_eV": {"HSE06": 0.03}}], "between_neutral_defects_in_HSE06": {"binding_eV": {"HSE06": 0.11}, "with_their_carriers_in_the_crystal": []}, "further_apart_in_r2SCAN": {"charge": -1, "about": "Some pairings beyond nearest neighbours, on the nearest pair's kinds of site, each relaxed once at its spin, with no search. A negative energy means that it's bound more strongly.", "pairings": [{"sites_apart_Å": 3.85, "energy_above_the_nearest_pair_eV": {"r2SCAN": 0.05}}, {"sites_apart_Å": 4.52, "energy_above_the_nearest_pair_eV": {"r2SCAN": 0.02}}, {"sites_apart_Å": 5.45, "energy_above_the_nearest_pair_eV": {"r2SCAN": 0.03}}]}}, "stable_charges_in_HSE06": [0, -1], "charge_transition_levels": [{"transition": "(0/-1)", "above_valence_band_eV": {"HSE06": 0.22, "r2SCAN": 0.12, "r2SCAN_in_the_large_cell": 0.1}, "below_conduction_band_in_HSE06_eV": 0.93}], "levels_at_or_just_beyond_an_edge_in_HSE06": [{"transition": "(+1/0)", "above_valence_band_eV": {"HSE06": -0.04}, "below_conduction_band_in_HSE06_eV": 1.18}], "parts_alone": {"Ge_Si": {"stable_charges_in_HSE06": [0], "charge_transition_levels": []}, "In_Si": {"stable_charges_in_HSE06": [0, -1], "charge_transition_levels": [{"transition": "(0/-1)", "above_valence_band_eV": {"HSE06": 0.14}, "below_conduction_band_in_HSE06_eV": 1.01}]}}, "states": [{"method": "HSE06", "charge": 1, "stable_for_fermi_levels_eV": null, "net_spin_μB": 0, "structure": "One Ge lies on a 4-fold site of Si, with 3 Si at 2.36 to 2.37 Å and 1 In at 2.72 Å. One In lies on a 4-fold site of Si, with 3 Si at 2.50 to 2.52 Å and 1 Ge at 2.72 Å. Those two atoms are 2.72 Å apart.", "energy_eV": {"HSE06": -8623.159}, "of_which_Kumagai_Oba_correction_eV": 0.113}, {"method": "HSE06", "charge": 0, "stable_for_fermi_levels_eV": [0.0, 0.22], "net_spin_μB": 1, "structure": "One Ge lies on a 4-fold site of Si, with 3 Si at 2.36 to 2.37 Å and 1 In at 2.66 Å. One In lies on a 4-fold site of Si, with 3 Si at 2.51 to 2.52 Å and 1 Ge at 2.66 Å. Those two atoms are 2.66 Å apart. Its largest moments, in μB, are 0.22 on Ge and 0.11 on In.", "energy_eV": {"HSE06": -8623.199}, "of_which_Kumagai_Oba_correction_eV": 0, "nearest_atoms": ["Ge 0.77 -0.76 -0.77", "In -0.77 0.76 0.77", "Si 2.06 0.75 -2.06", "Si -0.76 -2.05 -2.05", "Si 2.05 -2.05 0.76", "Si -2.17 -0.78 2.17", "Si 0.79 2.16 2.17", "Si -2.16 2.15 -0.79"]}, {"method": "HSE06, with r²SCAN's change to the finer mesh in its energy", "charge": -1, "stable_for_fermi_levels_eV": [0.22, 1.14], "net_spin_μB": 0, "structure": "One Ge lies on a 4-fold site of Si, with 3 Si at 2.37 Å and 1 In at 2.55 Å. One In lies on a 4-fold site of Si, with 3 Si at 2.51 Å and 1 Ge at 2.55 Å. Those two atoms are 2.55 Å apart.", "energy_eV": {"HSE06": -8622.982}, "of_which_Kumagai_Oba_correction_eV": 0.052, "nearest_atoms": ["Ge -0.74 0.74 0.74", "In 0.74 -0.74 -0.74", "Si -2.06 2.06 -0.71", "Si 0.71 2.06 2.06", "Si -2.06 -0.71 2.06", "Si 2.17 -2.17 0.75", "Si -0.75 -2.16 -2.17", "Si 2.17 0.76 -2.17"]}], "search": {"charges_tried": [-3, -2, -1, 0, 1, 2, 3], "r2SCAN_relaxations_in_the_small_cell": 229, "r2SCAN_relaxations_in_the_main_cell": 9, "HSE06_relaxations": 4}, "host_crystal": {"lattice": "relaxed in r²SCAN", "primitive_cell_Å": ["0.0000 2.7221 -2.7221", "-2.7221 -2.7221 0.0000", "0.0000 2.7221 2.7221"], "atoms_Å": ["Si -2.0415 0.6805 -2.0416", "Si -0.6805 2.0416 2.0416"], "static_permittivity_in_r2SCAN_xx_yy_zz": [11.7, 11.7, 11.7], "supercells": {"small": {"atoms": 64, "nearest_image_Å": 10.9}, "main": {"atoms": 216, "nearest_image_Å": 16.3, "matrix": [[-3, -6, -3], [-3, 0, 3], [-3, 0, -3]], "k_point": [0.23, -0.23, -0.25]}, "large": {"atoms": 512, "nearest_image_Å": 21.8}}}, "notes_on_the_results": {"notes_with_values_in_HSE06_unless_they_name_another_method": ["Ge_Si–In_Si(+1) has another spin within 0.1 eV, so its spin is undecided.", "Ge_Si–In_Si(+1) is at one k-point alone, with no change to the finer mesh.", "Ge_Si–In_Si(0) is at one k-point alone, with no change to the finer mesh."]}, "run_times": ["search of many r²SCAN relaxations, four at a time, in the small cell, 10 runs (64 atoms): 283 to 953 s each on 16 vCPUs (AMD EPYC, Intel Xeon).", "r²SCAN relaxation, in the main cell, 13 runs: 70 to 252 s each on 8 vCPUs (AMD EPYC).", "HSE06 band edges, in the primitive cell (2 atoms): 7 s on 32 vCPUs (AMD EPYC).", "r²SCAN band edges, in the primitive cell, 2 runs (2 atoms): 6 to 14 s each on 32 vCPUs (AMD EPYC).", "HSE06 relaxation, in the main cell, 5 runs: 7 to 17 s each on one H100.", "r²SCAN single point, in the main cell on 2×2×2 k-points, 12 runs: 87 to 230 s each on 16 vCPUs (AMD EPYC, Intel Xeon).", "r²SCAN single point, in the main cell, 4 runs: 62 to 128 s each on 8 vCPUs (AMD EPYC).", "r²SCAN relaxation, in the large cell: 113 s on 32 vCPUs (AMD EPYC).", "r²SCAN relaxation, in the large cell, 3 runs: 8 to 15 s each on one H100."]}